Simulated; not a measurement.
{"formula": "Cu2TiS3", "space_group": "Cmc2_1", "property": "relaxed structure and formation energy", "method": {"name": "r²SCAN", "program": "dft", "known_error": "On compounds other than oxides and halides in our tests, it missed measured formation enthalpies by 0.06 eV per atom and volumes by 1.6% on average. Its competing phases and elements may have used any of our builds. Put on one zero, their energies agreed within 0.13 meV per atom in nine of ten, but about one magnetic run in fifty ended in another state."}, "notes": ["A learned potential took the relaxation's first steps, and DFT finished it. No distortion of lower symmetry was looked for, except any that an order of spins or orbitals brings, so the crystal may be unstable against one.", "The hull is built from a list of measured and predicted phases of these elements, in the same method. Most of those were relaxed by a learned potential and then loosely by DFT, which in a few left the potential's cell as it was.", "In our tests the cohesive energies of 22 transition metals missed by 0.4 eV per atom on average, and a compound carries its elements' errors in proportion.", "A label such as S1 counts that element's sites, in the structure's order.", "The formation energy is relative to fcc Cu, ω-Ti (lower in r²SCAN than its usual form) and orthorhombic S₈.", "r²SCAN puts Cu's and Ag's filled d levels too high, so such a compound's gap is typically 0.6 to 1.1 eV too narrow, and can close."], "caution": "Some of these results are doubtful; see the notes after them.", "values": {"formation_energy_eV_per_atom": -0.878, "energy_above_hull_meV_per_atom": 48, "cohesive_energy_eV_per_atom": 4.43, "band_gap_eV": 0.3, "gap_is_direct": false, "least_direct_gap_eV": 0.47, "density_g_per_cm3": 4.04, "volume_Å3_per_atom": 18.56, "magnetic_order": "none", "dimensions_of_bonding": 3, "is_polar": true, "nearest_neighbours_Å": {"Ti–S": 2.25, "Cu–S": 2.27}, "neighbours": {"Cu": "4 S at 2.27 to 2.32 Å [CuS₄ tetrahedron, angles 103 to 115°]", "Ti": "4 S (2 at 2.25 and 2 at 2.35 Å) [TiS₄ tetrahedron, angles 106 to 113°]", "S1": "2 Cu at 2.32 Å and 2 Ti at 2.35 Å", "S2": "1 Ti at 2.25 Å and 3 Cu (1 at 2.27, 1 at 2.29 and 1 at 2.30 Å)"}, "shortest_distances_of_other_pairs_Å": {"Cu–Ti": 3.64, "Cu–Cu": 3.69, "Ti–Ti": 3.78}, "lowest_mixture_of_other_formulas": [{"formula": "Cu4TiS4", "space_group": "I-42m", "share_of_atoms": 0.5, "formation_energy_eV_per_atom": -0.729, "structure_is_from": "the Materials Project"}, {"formula": "CuTi2S4", "space_group": "Fd-3m", "share_of_atoms": 0.389, "formation_energy_eV_per_atom": -1.359, "structure_is_from": "the Materials Project"}, {"formula": "CuS", "space_group": "R-3m", "share_of_atoms": 0.111, "formation_energy_eV_per_atom": -0.293, "structure_is_from": "our own calculations"}], "energy_above_that_mixture_meV_per_atom": 48}, "structure": {"cell": {"a": 10.96, "b": 6.468, "c": 6.284}, "sites": [["Cu", "8b", 0.1684, 0.1668, 0], ["Ti", "4a", 0, 0.3378, 0.4685], ["S", "4a", 0, 0.3209, 0.8414], ["S", "8b", 0.1665, 0.1626, 0.3608]], "relaxed_in": "r²SCAN", "before_relaxation": {"source": "a calculated one from the Alexandria database", "space_group": "Cmc2_1", "cell": {"a": 11.023, "b": 6.504, "c": 6.327}, "sites": [["Cu", "8b", 0.1685, 0.1664, 0], ["Ti", "4a", 0, 0.3404, 0.4674], ["S", "4a", 0, 0.3193, 0.8388], ["S", "8b", 0.166, 0.1634, 0.3606]]}}, "notes_on_the_results": {"notes": ["With a gap as narrow as this crystal's, r²SCAN can put the wrong valley lowest, as it does in Ge.", "Through its 4 S, Cu shares corners with 7 Cu (Cu–S–Cu 105 to 113°) and 5 Ti. Through its 4 S, Ti shares corners with 10 Cu and 2 Ti (Ti–S–Ti 107°).", "Another structure of this formula, one built by analogy with a form of Cu₂TiTe₃, in space group C2/m, lies 28 meV per atom below the crystal. That structure has a formation energy of −0.906 eV per atom and 17.1 Å³ per atom, and is listed with 12 atoms in its primitive cell. On its own mesh of k-points, that structure's gap is 0.5 eV in r²SCAN (a full calculation, which looks between those k-points, may find it up to 1 eV narrower, or closed).", "The CuS in the mixture lies 8 meV per atom below a measured form, which is in space group P6_3/mmc (COD 9009723).", "No moments survive from a start with parallel spins.", "The band gap is indirect, from a point near k = (0, 0.65, 0) to the zone-boundary point k = (1, 0, 0). The least direct gap lies at the zone-boundary point k = (1, 0, 0). Here k is in the reciprocal axes of the conventional cell."]}, "run_times": {"relaxation_and_ground_state": ["The learned potential PET-MAD, first guess at the structure, which DFT may not use (12 atoms): 13 s on 4 vCPUs (AMD EPYC).", "r²SCAN single point, 5 runs (12 atoms): from 10 s (60 k-points, light settings) to 22 s (6×6×6 k-mesh) on 4 vCPUs (AMD EPYC), summing to 85 s.", "r²SCAN relaxation (12 atoms, 96 k-points, 6 steps): 13 s on 16 vCPUs (AMD EPYC).", "r²SCAN single point with band energies (12 atoms, 5×5×5 k-mesh, bands at 109 k-points): 16 s on 16 vCPUs (AMD EPYC).", "r²SCAN single point with band energies (12 atoms, 5×5×5 k-mesh, bands at 11 k-points): 18 s on 4 vCPUs (AMD EPYC).", "Together these used 15 vCPU-minutes."]}}